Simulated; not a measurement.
{"formula": "SrYAgCl6", "space_group": "P-31c", "property": "Bader charges", "method": {"name": "r²SCAN+rVV10, with Bader's analysis of the density", "program": "our DFT code", "known_error": "In our tests on over 100 crystals, our DFT code's and VASP's mean charges of an element differed by 0.01 e in the median, and by about 0.3 e at most, in perchlorates, where our DFT code's match a calculation with all the electrons."}, "notes": ["A Bader charge is not an oxidation state: in a salt it's usually smaller, and in an alloy it also counts how the atoms share the space.", "Our own script averages the atoms' charges, and gives any maximum of the density on a bond between two like atoms of a non-metal or metalloid to those atoms.", "The remaining notes are on the crystal's structure and ground state.", "r²SCAN+rVV10 puts Cu's and Ag's filled d levels too high, so such a compound's gap is typically 1 to 2 eV too narrow, and can close."], "structure": {"cell": {"a": 6.811, "c": 12.606}, "sites": [["Ag", "2c", "1/3", "2/3", 0.25], ["Sr", "2b", 0, 0, 0], ["Y", "2d", "2/3", "1/3", 0.25], ["Cl", "12i", 0.0112, 0.3559, 0.6291]], "relaxed_in": "r²SCAN+rVV10", "starting_structure": "a calculated one from the Alexandria database"}, "values": {"mean_charges_e": {"Ag": 0.63, "Sr": 1.65, "Y": 2.2, "Cl": -0.75}, "mean_basin_volumes_Å3": {"Ag": 19.3, "Sr": 19.1, "Y": 13.9, "Cl": 33.1}}, "ground_state": {"method": "r²SCAN+rVV10", "program": "our DFT code", "energy_above_hull_meV_per_atom": 35, "magnetic_order": "none"}, "run_times": {"this_property": ["Our DFT code, r²SCAN+rVV10 single point with Bader charges (18 atoms, 75 k-points): 26 s on 4 vCPUs (AMD EPYC)."]}}